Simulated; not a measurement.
{"formula": "HfZr2Co2Pd2As4", "space_group": "Pm", "property": "band gap", "method": {"name": "HSE06, without phonons or spin–orbit coupling", "program": "dft", "known_error": "In our tests HSE06 closed several narrow gaps, of up to 0.3 eV, and an optical one of 0.75 eV. A zero can also be false where the real crystal has a lower symmetry."}, "notes": ["The run keeps the crystal's symmetry, so it could miss a gap that needs orbitals or charges to order.", "The remaining notes are on the crystal's structure and ground state.", "r²SCAN puts the magnetic metals Cr, Fe and Co too low in energy beside many of their compounds, so one that has been made can seem unstable, most of all where that element is among its competing phases.", "r²SCAN can give a metal moments that are too large, or that the real one lacks, and can choose the wrong order."], "caution": "The crystal's structure or ground state is in some doubt; see the notes after the results.", "values": {"band_gap_eV": 0.0, "sizes_of_the_largest_moments_within_atomic_spheres_μB": {"Co": 1.36, "Zr": 0.1}}, "structure": {"cell": {"a": 6.555, "b": 3.889, "c": 7.33, "beta": 92.2}, "sites": [["Hf", "1a", 0, 0, 0], ["Zr", "1b", 0.054, 0.5, 0.6159], ["Zr", "1b", 0.5434, 0.5, 0.4716], ["Co", "1a", 0.8947, 0, 0.358], ["Co", "1b", 0.1499, 0.5, 0.2495], ["Pd", "1a", 0.3668, 0, 0.7413], ["Pd", "1b", 0.6724, 0.5, 0.8686], ["As", "1a", 0.2578, 0, 0.3925], ["As", "1a", 0.7703, 0, 0.6622], ["As", "1b", 0.2843, 0.5, 0.954], ["As", "1b", 0.7905, 0.5, 0.1934]], "relaxed_in": "r²SCAN", "starting_structure": "a calculated one from the Open Quantum Materials Database"}, "ground_state": {"method": "r²SCAN", "program": "dft", "energy_above_hull_meV_per_atom": 36, "band_gap_eV": 0.0, "band_gap_with_spin_orbit_eV": 0.0, "magnetic_order": "antiferromagnetic", "kind_of_order_is_decided_in_this_method": false}, "notes_on_the_results": {"notes": ["The remaining notes are on the crystal's structure and ground state.", "The magnetic order is undecided, since the lowest states are too close to rank with confidence."]}, "run_times": {"this_property": ["HSE06 single point with band energies (22 atoms, 48 k-points, bands at 6 k-points, spin-polarised): 4.5 min on 32 vCPUs (AMD EPYC).", "HSE06 single point (22 atoms, 48 k-points, spin-polarised): 3.0 min on 32 vCPUs (AMD EPYC).", "Together these used 4.0 vCPU-hours."]}}